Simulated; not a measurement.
{"formula": "Mg3Sn2O7", "space_group": "Cmc2_1", "property": "shifts of the vibrations at Γ with pressure", "method": {"name": "harmonic modes at Γ, from force constants by perturbation theory in r²SCAN, in cells with 2% less and more volume, with the shape and atoms relaxed", "program": "The DFT code, with our own scripts for the modes and their slopes", "known_error": "In our tests on 14 insulators without moments, half of 62 measured slopes, all under 10 cm⁻¹ per GPa, were met within 0.4, and nine in ten within 1.1."}, "notes": ["A Grüneisen parameter is −d ln ν/d ln V, and a slope is that times the frequency over the bulk modulus, both at zero pressure and 0 K.", "A line whose frequency is imaginary or zero is given no shift.", "In our tests, two codes' Grüneisen parameters differed by up to 0.15 for lines above 170 cm⁻¹, and mostly by up to 0.4 for those from 90 to 150, and none under 90 was compared. For a line near 90 cm⁻¹ that pressure softens fast, they were −5.9 and −4.4.", "Polar modes are taken at their transverse frequencies.", "A negative frequency is an imaginary one.", "The values leave out spin–orbit coupling.", "The remaining notes are on the crystal's structure and ground state.", "The gap in r²SCAN is typically 20 to 30% too narrow, by our tests."], "caution": "Some of these results are doubtful; see the notes after them.", "structure": {"cell": {"a": 18.393, "b": 5.312, "c": 5.421}, "sites": [["Mg", "4a", 0, 0.2394, 0], ["Mg", "8b", 0.2002, 0.2651, 0.0958], ["Sn", "8b", 0.1054, 0.2523, 0.5374], ["O", "4a", 0, 0.1225, 0.625], ["O", "8b", 0.077, 0.411, 0.2026], ["O", "8b", 0.1371, 0.0691, 0.8491], ["O", "8b", 0.2075, 0.3806, 0.4626]], "relaxed_in": "r²SCAN", "starting_structure": "a calculated one from the Alexandria database"}, "values": {"highest_mode_slope_cm-1_per_GPa": null, "highest_mode_gruneisen_parameter": null, "least_gruneisen_parameter_of_modes_from_50_cm-1": null, "modes": [{"frequency_cm-1": -88, "symmetry": "B1", "allowed_in": "Raman and infrared", "gruneisen_parameter": null, "slope_cm-1_per_GPa": null, "kinetic_energy_and_motion": "O 67%, Mg 19%"}, {"frequency_cm-1": 88, "symmetry": "A1", "allowed_in": "Raman and infrared", "gruneisen_parameter": null, "slope_cm-1_per_GPa": null, "kinetic_energy_and_motion": "O 40%, Sn 31%, Mg 29%"}, {"frequency_cm-1": 93, "symmetry": "A2", "allowed_in": "Raman", "gruneisen_parameter": null, "slope_cm-1_per_GPa": null, "kinetic_energy_and_motion": "O 53%, Sn 46%"}, {"frequency_cm-1": 127, "symmetry": "A2", "allowed_in": "Raman", "gruneisen_parameter": null, "slope_cm-1_per_GPa": null, "kinetic_energy_and_motion": "O 45%, Mg 34%, Sn 21%"}, {"frequency_cm-1": 135, "symmetry": "B1", "allowed_in": "Raman and infrared", "gruneisen_parameter": null, "slope_cm-1_per_GPa": null, "kinetic_energy_and_motion": "Sn 67%, O 18%, Mg 15%"}, {"frequency_cm-1": 162, "symmetry": "A1", "allowed_in": "Raman and infrared", "gruneisen_parameter": null, "slope_cm-1_per_GPa": null, "kinetic_energy_and_motion": "O 50%, Mg 44%"}, {"frequency_cm-1": 163, "symmetry": "A2", "allowed_in": "Raman", "gruneisen_parameter": null, "slope_cm-1_per_GPa": null, "kinetic_energy_and_motion": "Sn 70%, Mg 17%"}, {"frequency_cm-1": 164, "symmetry": "B2", "allowed_in": "Raman and infrared", "gruneisen_parameter": null, "slope_cm-1_per_GPa": null, "kinetic_energy_and_motion": "O 61%, Mg 28%"}, {"frequency_cm-1": 165, "symmetry": "A2", "allowed_in": "Raman", "gruneisen_parameter": null, "slope_cm-1_per_GPa": null, "kinetic_energy_and_motion": "O 50%, Sn 34%, Mg 15%"}, {"frequency_cm-1": 184, "symmetry": "A1", "allowed_in": "Raman and infrared", "gruneisen_parameter": null, "slope_cm-1_per_GPa": null, "kinetic_energy_and_motion": "Sn 69%, O 22%"}, {"frequency_cm-1": 184, "symmetry": "B2", "allowed_in": "Raman and infrared", "gruneisen_parameter": null, "slope_cm-1_per_GPa": null, "kinetic_energy_and_motion": "Sn 59%, O 21%, Mg 20%"}, {"frequency_cm-1": 193, "symmetry": "B2", "allowed_in": "Raman and infrared", "gruneisen_parameter": null, "slope_cm-1_per_GPa": null, "kinetic_energy_and_motion": "Sn 60%, Mg 20%, O 20%"}, {"frequency_cm-1": 199, "symmetry": "B1", "allowed_in": "Raman and infrared", "gruneisen_parameter": null, "slope_cm-1_per_GPa": null, "kinetic_energy_and_motion": "O 53%, Sn 29%, Mg 18%"}, {"frequency_cm-1": 205, "symmetry": "A2", "allowed_in": "Raman", "gruneisen_parameter": null, "slope_cm-1_per_GPa": null, "kinetic_energy_and_motion": "Sn 57%, Mg 29%"}, {"frequency_cm-1": 212, "symmetry": "B2", "allowed_in": "Raman and infrared", "gruneisen_parameter": null, "slope_cm-1_per_GPa": null, "kinetic_energy_and_motion": "Mg 50%, O 33%, Sn 17%"}, {"frequency_cm-1": 217, "symmetry": "A1", "allowed_in": "Raman and infrared", "gruneisen_parameter": null, "slope_cm-1_per_GPa": null, "kinetic_energy_and_motion": "O 42%, Mg 40%, Sn 18%"}, {"frequency_cm-1": 231, "symmetry": "A1", "allowed_in": "Raman and infrared", "gruneisen_parameter": null, "slope_cm-1_per_GPa": null, "kinetic_energy_and_motion": "Mg 42%, O 34%, Sn 24%"}, {"frequency_cm-1": 234, "symmetry": "B1", "allowed_in": "Raman and infrared", "gruneisen_parameter": null, "slope_cm-1_per_GPa": null, "kinetic_energy_and_motion": "Sn 55%, O 37%"}, {"frequency_cm-1": 250, "symmetry": "B2", "allowed_in": "Raman and infrared", "gruneisen_parameter": null, "slope_cm-1_per_GPa": null, "kinetic_energy_and_motion": "Mg 49%, O 33%, Sn 19%"}, {"frequency_cm-1": 259, "symmetry": "A2", "allowed_in": "Raman", "gruneisen_parameter": null, "slope_cm-1_per_GPa": null, "kinetic_energy_and_motion": "Mg 77%"}, {"frequency_cm-1": 274, "symmetry": "B1", "allowed_in": "Raman and infrared", "gruneisen_parameter": null, "slope_cm-1_per_GPa": null, "kinetic_energy_and_motion": "Mg 51%, O 34%, Sn 15%"}, {"frequency_cm-1": 280, "symmetry": "B1", "allowed_in": "Raman and infrared", "gruneisen_parameter": null, "slope_cm-1_per_GPa": null, "kinetic_energy_and_motion": "Mg 65%, O 33%"}, {"frequency_cm-1": 282, "symmetry": "A1", "allowed_in": "Raman and infrared", "gruneisen_parameter": null, "slope_cm-1_per_GPa": null, "kinetic_energy_and_motion": "O 39%, Mg 35%, Sn 26%"}, {"frequency_cm-1": 283, "symmetry": "B2", "allowed_in": "Raman and infrared", "gruneisen_parameter": null, "slope_cm-1_per_GPa": null, "kinetic_energy_and_motion": "Mg 45%, Sn 34%, O 21%"}, {"frequency_cm-1": 309, "symmetry": "A1", "allowed_in": "Raman and infrared", "gruneisen_parameter": null, "slope_cm-1_per_GPa": null, "kinetic_energy_and_motion": "Mg 63%, O 30%"}, {"frequency_cm-1": 316, "symmetry": "A2", "allowed_in": "Raman", "gruneisen_parameter": null, "slope_cm-1_per_GPa": null, "kinetic_energy_and_motion": "Mg 66%, O 19%, Sn 15%"}, {"frequency_cm-1": 321, "symmetry": "B1", "allowed_in": "Raman and infrared", "gruneisen_parameter": null, "slope_cm-1_per_GPa": null, "kinetic_energy_and_motion": "Mg 53%, O 28%, Sn 19%"}, {"frequency_cm-1": 322, "symmetry": "B2", "allowed_in": "Raman and infrared", "gruneisen_parameter": null, "slope_cm-1_per_GPa": null, "kinetic_energy_and_motion": "Mg 51%, O 44%"}, {"frequency_cm-1": 336, "symmetry": "A2", "allowed_in": "Raman", "gruneisen_parameter": null, "slope_cm-1_per_GPa": null, "kinetic_energy_and_motion": "Mg 65%, Sn 22%"}, {"frequency_cm-1": 338, "symmetry": "A1", "allowed_in": "Raman and infrared", "gruneisen_parameter": null, "slope_cm-1_per_GPa": null, "kinetic_energy_and_motion": "O 51%, Mg 35%"}, {"frequency_cm-1": 346, "symmetry": "B2", "allowed_in": "Raman and infrared", "gruneisen_parameter": null, "slope_cm-1_per_GPa": null, "kinetic_energy_and_motion": "Mg 72%, O 25%; stretches Mg–O"}, {"frequency_cm-1": 350, "symmetry": "A1", "allowed_in": "Raman and infrared", "gruneisen_parameter": null, "slope_cm-1_per_GPa": null, "kinetic_energy_and_motion": "O 69%, Mg 25%; stretches Mg–O"}, {"frequency_cm-1": 359, "symmetry": "B1", "allowed_in": "Raman and infrared", "gruneisen_parameter": null, "slope_cm-1_per_GPa": null, "kinetic_energy_and_motion": "O 53%, Mg 33%; stretches Mg–O"}, {"frequency_cm-1": 367, "symmetry": "A2", "allowed_in": "Raman", "gruneisen_parameter": null, "slope_cm-1_per_GPa": null, "kinetic_energy_and_motion": "Mg 50%, O 41%"}, {"frequency_cm-1": 385, "symmetry": "B2", "allowed_in": "Raman and infrared", "gruneisen_parameter": null, "slope_cm-1_per_GPa": null, "kinetic_energy_and_motion": "Mg 53%, O 36%; stretches Mg–O"}, {"frequency_cm-1": 388, "symmetry": "A1", "allowed_in": "Raman and infrared", "gruneisen_parameter": null, "slope_cm-1_per_GPa": null, "kinetic_energy_and_motion": "Mg 58%, O 21%, Sn 20%"}, {"frequency_cm-1": 405, "symmetry": "A1", "allowed_in": "Raman and infrared", "gruneisen_parameter": null, "slope_cm-1_per_GPa": null, "kinetic_energy_and_motion": "Mg 52%, O 46%; stretches Mg–O"}, {"frequency_cm-1": 412, "symmetry": "B2", "allowed_in": "Raman and infrared", "gruneisen_parameter": null, "slope_cm-1_per_GPa": null, "kinetic_energy_and_motion": "O 85%"}, {"frequency_cm-1": 420, "symmetry": "B1", "allowed_in": "Raman and infrared", "gruneisen_parameter": null, "slope_cm-1_per_GPa": null, "kinetic_energy_and_motion": "Mg 63%, O 29%; stretches Mg–O"}, {"frequency_cm-1": 434, "symmetry": "A2", "allowed_in": "Raman", "gruneisen_parameter": null, "slope_cm-1_per_GPa": null, "kinetic_energy_and_motion": "O 89%; stretches Mg–O"}, {"frequency_cm-1": 435, "symmetry": "B1", "allowed_in": "Raman and infrared", "gruneisen_parameter": null, "slope_cm-1_per_GPa": null, "kinetic_energy_and_motion": "O 83%; stretches Mg–O and Sn–O"}, {"frequency_cm-1": 451, "symmetry": "B2", "allowed_in": "Raman and infrared", "gruneisen_parameter": null, "slope_cm-1_per_GPa": null, "kinetic_energy_and_motion": "O 52%, Mg 41%; stretches Mg–O"}, {"frequency_cm-1": 453, "symmetry": "A2", "allowed_in": "Raman", "gruneisen_parameter": null, "slope_cm-1_per_GPa": null, "kinetic_energy_and_motion": "O 80%; stretches Mg–O and Sn–O"}, {"frequency_cm-1": 459, "symmetry": "A1", "allowed_in": "Raman and infrared", "gruneisen_parameter": null, "slope_cm-1_per_GPa": null, "kinetic_energy_and_motion": "O 86%; stretches Mg–O"}, {"frequency_cm-1": 460, "symmetry": "A1", "allowed_in": "Raman and infrared", "gruneisen_parameter": null, "slope_cm-1_per_GPa": null, "kinetic_energy_and_motion": "O 85%; stretches Mg–O"}, {"frequency_cm-1": 465, "symmetry": "A1", "allowed_in": "Raman and infrared", "gruneisen_parameter": null, "slope_cm-1_per_GPa": null, "kinetic_energy_and_motion": "O 87%; stretches Mg–O"}, {"frequency_cm-1": 469, "symmetry": "B1", "allowed_in": "Raman and infrared", "gruneisen_parameter": null, "slope_cm-1_per_GPa": null, "kinetic_energy_and_motion": "O 81%, Mg 17%; stretches Mg–O"}, {"frequency_cm-1": 476, "symmetry": "B2", "allowed_in": "Raman and infrared", "gruneisen_parameter": null, "slope_cm-1_per_GPa": null, "kinetic_energy_and_motion": "O 87%; stretches Mg–O"}, {"frequency_cm-1": 487, "symmetry": "B2", "allowed_in": "Raman and infrared", "gruneisen_parameter": null, "slope_cm-1_per_GPa": null, "kinetic_energy_and_motion": "O 86%; stretches Mg–O"}, {"frequency_cm-1": 497, "symmetry": "A2", "allowed_in": "Raman", "gruneisen_parameter": null, "slope_cm-1_per_GPa": null, "kinetic_energy_and_motion": "O 94%; stretches Sn–O"}, {"frequency_cm-1": 511, "symmetry": "B1", "allowed_in": "Raman and infrared", "gruneisen_parameter": null, "slope_cm-1_per_GPa": null, "kinetic_energy_and_motion": "O 95%; stretches Sn–O"}, {"frequency_cm-1": 515, "symmetry": "B2", "allowed_in": "Raman and infrared", "gruneisen_parameter": null, "slope_cm-1_per_GPa": null, "kinetic_energy_and_motion": "O 88%; stretches Mg–O"}, {"frequency_cm-1": 516, "symmetry": "A2", "allowed_in": "Raman", "gruneisen_parameter": null, "slope_cm-1_per_GPa": null, "kinetic_energy_and_motion": "O 91%; stretches Mg–O"}, {"frequency_cm-1": 523, "symmetry": "B1", "allowed_in": "Raman and infrared", "gruneisen_parameter": null, "slope_cm-1_per_GPa": null, "kinetic_energy_and_motion": "O 87%; stretches Mg–O and Sn–O"}, {"frequency_cm-1": 534, "symmetry": "A1", "allowed_in": "Raman and infrared", "gruneisen_parameter": null, "slope_cm-1_per_GPa": null, "kinetic_energy_and_motion": "O 99%; stretches Sn–O"}, {"frequency_cm-1": 537, "symmetry": "A2", "allowed_in": "Raman", "gruneisen_parameter": null, "slope_cm-1_per_GPa": null, "kinetic_energy_and_motion": "O 97%; stretches Mg–O and Sn–O"}, {"frequency_cm-1": 561, "symmetry": "B2", "allowed_in": "Raman and infrared", "gruneisen_parameter": null, "slope_cm-1_per_GPa": null, "kinetic_energy_and_motion": "O 95%; stretches Mg–O"}, {"frequency_cm-1": 568, "symmetry": "A2", "allowed_in": "Raman", "gruneisen_parameter": null, "slope_cm-1_per_GPa": null, "kinetic_energy_and_motion": "O 91%; stretches Sn–O"}, {"frequency_cm-1": 575, "symmetry": "A1", "allowed_in": "Raman and infrared", "gruneisen_parameter": null, "slope_cm-1_per_GPa": null, "kinetic_energy_and_motion": "O 86%; stretches Mg–O"}, {"frequency_cm-1": 577, "symmetry": "B2", "allowed_in": "Raman and infrared", "gruneisen_parameter": null, "slope_cm-1_per_GPa": null, "kinetic_energy_and_motion": "O 93%; stretches Sn–O"}, {"frequency_cm-1": 590, "symmetry": "B1", "allowed_in": "Raman and infrared", "gruneisen_parameter": null, "slope_cm-1_per_GPa": null, "kinetic_energy_and_motion": "O 96%; stretches Sn–O"}, {"frequency_cm-1": 619, "symmetry": "A1", "allowed_in": "Raman and infrared", "gruneisen_parameter": null, "slope_cm-1_per_GPa": null, "kinetic_energy_and_motion": "O 95%; stretches Sn–O"}, {"frequency_cm-1": 620, "symmetry": "B1", "allowed_in": "Raman and infrared", "gruneisen_parameter": null, "slope_cm-1_per_GPa": null, "kinetic_energy_and_motion": "O 94%; stretches Sn–O"}, {"frequency_cm-1": 639, "symmetry": "A2", "allowed_in": "Raman", "gruneisen_parameter": null, "slope_cm-1_per_GPa": null, "kinetic_energy_and_motion": "O 96%; stretches Sn–O"}, {"frequency_cm-1": 646, "symmetry": "A1", "allowed_in": "Raman and infrared", "gruneisen_parameter": null, "slope_cm-1_per_GPa": null, "kinetic_energy_and_motion": "O 90%; stretches Sn–O"}, {"frequency_cm-1": 656, "symmetry": "B2", "allowed_in": "Raman and infrared", "gruneisen_parameter": null, "slope_cm-1_per_GPa": null, "kinetic_energy_and_motion": "O 95%; stretches Sn–O"}, {"frequency_cm-1": 688, "symmetry": "B1", "allowed_in": "Raman and infrared", "gruneisen_parameter": null, "slope_cm-1_per_GPa": null, "kinetic_energy_and_motion": "O 84%, Mg 16%; stretches Sn–O and Mg–O"}, {"frequency_cm-1": 707, "symmetry": "B2", "allowed_in": "Raman and infrared", "gruneisen_parameter": null, "slope_cm-1_per_GPa": null, "kinetic_energy_and_motion": "O 99%; stretches Sn–O"}, {"frequency_cm-1": 709, "symmetry": "A2", "allowed_in": "Raman", "gruneisen_parameter": null, "slope_cm-1_per_GPa": null, "kinetic_energy_and_motion": "O 99%; stretches Sn–O"}], "bulk_modulus_GPa": 161, "percent_change_of_axes_for_1_percent_of_volume": {"a": 0.34, "b": 0.41, "c": 0.25}}, "ground_state": {"method": "r²SCAN", "program": "dft", "energy_above_hull_meV_per_atom": 70, "magnetic_order": "none"}, "notes_on_the_results": {"notes": ["The line at 88 cm⁻¹ moves too unevenly on the two sides to have a single slope. Squeezing and stretching give Grüneisen parameters of 2.72 and 0.73. Any other figure for such a line is the mean of the two sides', and counts as no value.", "An imaginary frequency means that in r²SCAN the crystal would distort along that vibration. Moving the atoms along the vibration at 88i cm⁻¹ would lower the space group to Cc.", "No shift counts as a value, since the structure is unstable as calculated.", "Its harmonic spectrum, by frozen waves, has a mode of 88i cm⁻¹ at Γ, so the crystal may distort at 0 K, and all of this is for the undistorted structure."]}, "run_times": {"this_property": ["r²SCAN relaxation in a fixed cell, 6 runs (24 atoms, 189 k-points): from 22 s (1 step) to 54 s (5 steps) on 16 vCPUs, summing to 4.2 min.", "r²SCAN DFPT Γ-point phonons with their ground state, 3 runs (24 atoms, 36 k-points): 89 to 95 s each on 16 vCPUs (Intel Xeon), summing to 4.6 min.", "Together these used 2.3 vCPU-hours."]}}